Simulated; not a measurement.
{"formula": "HgCd2SeS2", "space_group": "Cmc2_1", "property": "point defect", "of": {"defect": "interstitial H"}, "method": {"name": "r²SCAN+rVV10 supercell at one k-point, searched from several starting structures in PBEsol, corrected for its size, and set against HSE06's band edges", "program": "VASP 6.6.1, with our DFT code for the band edges and the permittivity, and pydefect 0.10.1 for the correction", "known_error": "Hydrogen's levels were 0.07 eV from measured ones on average in eight semiconductors; formation energies were 0.5 eV off for Schottky and Frenkel pairs, nearly all in halides, and a like calculation of neutral oxygen vacancies was 0.8 eV off."}, "notes": ["Charges from +1 to −1 were calculated, in a supercell of 48 atoms whose images lie 10.0 Å apart. There, at one mean-value k-point, away from Γ, VASP relaxed eleven defect structures with PBEsol, and then, with r²SCAN+rVV10, the best at each charge that the defect held. A relaxation stops, often at its first step in the second functional, once it is predicted to gain under 4 meV more in the first or 8 meV in the second, and that gain is counted. One that runs out of steps may have up to 50 meV left. The size correction (after Kumagai and Oba) uses a static permittivity of 11.2 to 13.3 by axis.", "H₂ is taken as no richer than at 1000 K and 1 bar, and all else is at 0 K. Steam and hydrogen's other gaseous compounds are counted only as solids at 0 K, so in a crystal that hydrogen reduces easily the true formation energy is higher.", "Only its likeliest places were calculated, so a lower one may have been missed. Only the nearest neighbours are listed, so longer bonds may be left out.", "The remaining notes are on the crystal's structure and ground state.", "Without spin–orbit coupling, a narrow gap in r²SCAN+rVV10 of a compound of Sb, Te, Hg or Tl can be too wide as well as too narrow."], "structure": {"cell": {"a": 12.623, "b": 7.278, "c": 6.87}, "sites": [["Hg", "4a", 0, 0.1774, 0], ["Cd", "8b", 0.1722, 0.3383, 0.4831], ["Se", "4a", 0, 0.1718, 0.6115], ["S", "8b", 0.1696, 0.3363, 0.114]], "relaxed_in": "r²SCAN+rVV10", "starting_structure": "a calculated one from the Alexandria database"}, "values": {"host_band_gap_eV": 1.39, "stable_charges": [1, 0], "transition_levels": [{"charges": "+1/0", "above_valence_band_eV": 1.38, "below_conduction_band_eV": 0.01, "kind": "shallow donor"}], "formation_energy_with_fermi_level_at_valence_band_top_eV": {"+1": 0.33, "0": 1.71, "-1": 3.69}, "formation_energy_with_fermi_level_in_mid_gap_eV": 1.02, "growth_for_these_energies": {"favours_the_defect": "most", "chemical_potentials_from_elements_at_0_K_eV": {"H": -0.71}, "in_equilibrium_with": ["H₂ gas at 1000 K and 1 bar"]}}, "ground_state": {"method": "r²SCAN+rVV10", "program": "our DFT code", "energy_above_hull_meV_per_atom": 29, "magnetic_order": "none"}, "notes_on_the_results": {"notes": ["Aligned by the mean electrostatic potential, HSE06's valence-band top lies 0.32 eV below r²SCAN+rVV10's, and its conduction-band bottom 0.27 eV above r²SCAN+rVV10's, whose gap is 0.80 eV with the supercell's settings. These values leave out spin–orbit coupling, which narrows the ground state's gap by 0.03 eV. Unless it is said below, a deep level stays put while those edges move, so its depth changes by that edge's shift.", "The level (+1/0) is shallow: no deeper state of its electron was found by a search that began in PBEsol, and a hydrogen-like model with a calculated band mass of 0.11 free-electron masses binds it by roughly 0.011 eV. No negative state was found to be stable in the gap (though the crossing (+1/−1) lies only 0.29 eV inside the conduction band).", "At a charge of +1, it has 1 S at 1.35 Å.", "At a charge of −1 it or the atoms near it can rearrange, but the best such structure that was found misses being stable by 0.59 eV where it comes nearest: it has 2 Cd at 1.89 to 2.00 Å."]}, "run_times": {"this_property": ["Our DFT code, r²SCAN single point, 2 runs (12 atoms): 14 s (36 k-points) and 27 s (120 k-points) on 4 vCPUs (AMD EPYC).", "Our DFT code, r²SCAN single point with band energies (12 atoms, 72 k-points, bands at 84 k-points): 18 s on 16 vCPUs (AMD EPYC).", "Our DFT code, r²SCAN single point with band energies (12 atoms, 72 k-points, bands at 4 k-points): 24 s on 4 vCPUs (AMD EPYC).", "Our DFT code, HSE06 single point (12 atoms, 60 k-points): 1.8 min on 16 vCPUs (AMD EPYC).", "Our DFT code, r²SCAN single point with band energies (12 atoms, 64 k-points, bands at 4 k-points): 17 s on 4 vCPUs (AMD EPYC).", "Our DFT code, r²SCAN DFPT Γ-point phonons, permittivity and Born charges with their ground state (12 atoms, 72 k-points, further k-points of its own for the field's response): 1.8 min on 16 vCPUs (AMD EPYC).", "pydefect, finite-size charge corrections, 11 runs: 2 to 3 s each on 4 vCPUs (Intel Xeon), summing to 23 s.", "Its runs, timed or not, include those on the perfect crystal, and any on an element, but not those behind its hull of competing phases."]}}